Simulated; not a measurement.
{"formula": "HfTi4Sn", "space_group": "P6/mmm", "property": "magnetic moments under pressure", "method": {"name": "r²SCAN, from cells of slightly less and more volume with the shape and atoms relaxed, at 0 K", "program": "dft", "known_error": "In our tests of r²SCAN on three strongly magnetic metals, the net moment's fall with pressure was within 12% of the measured one in two of them, but three times too small in YFe₂, and in 29 crystals whose d ln m/d ln V was 1 or more, another meta-GGA found no magnetic order in half, and typically differed by a factor of two in the rest."}, "notes": ["The values leave out spin–orbit coupling."], "caution": "The crystal's structure or ground state is in some doubt; see the notes after the results.", "structure": {"cell": {"a": 4.723, "c": 5.771}, "sites": [["Hf", "1a", 0, 0, 0], ["Ti", "4h", "1/3", "2/3", 0.2471], ["Sn", "1b", 0, 0, 0.5]], "relaxed_in": "r²SCAN", "starting_structure": "a calculated one from the Alexandria database"}, "values": {"log_moment_slope_with_log_volume": 1.82, "hydrostatic_bulk_modulus_GPa": 108}, "ground_state": {"method": "r²SCAN", "program": "dft", "energy_above_hull_meV_per_atom": 55, "magnetic_order": "antiferromagnetic"}, "notes_on_the_results": {"notes": ["With 2% less and more volume (steps of 0.02 in ln V), and the shape and atoms relaxed, in the same magnetic order, the pressure changes by +2.24 and −2.07 GPa, which is a bulk modulus of 108 GPa. Each 1% of volume changes a by 0.37% and c by 0.26%.", "The integral of the spin density's size, which is 0.79 μB per atom, changes by −3.65% when squeezed and by +3.63% when stretched, so d ln m/d ln V is 1.82.", "The remaining notes are on the crystal's structure and ground state.", "Only some starts reach its moments, and DFT often gives such a metal moments that the real one lacks, so this one's may not be real."]}, "run_times": {"this_property": ["r²SCAN relaxation in a fixed cell, 5 runs (6 atoms, 1,089 k-points, spin-polarised): from 11 s (1 step) to 29 s (3 steps) on 16 vCPUs (Intel Xeon), summing to 1.7 min."]}}